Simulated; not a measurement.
{"formula": "Cu2ZnGeSe2S2", "space_group": "Pmn2_1", "property": "point defect", "of": {"defect": "S on Se's site"}, "method": {"name": "HSE06 supercell at one k-point, with the atoms held where r²SCAN left them after a search in PBEsol, and corrected for its size", "program": "VASP 6.6.1, with our DFT code for the band gap and the permittivities, and pydefect 0.10.1 for the correction"}, "notes": ["Charges from +2 to −2 were calculated, in a supercell of 64 atoms whose images lie 12.0 Å apart. There, at one mean-value k-point, away from Γ, VASP relaxed 15 defect structures with PBEsol, and then, with r²SCAN, the best at each charge that the defect held. A relaxation stops, often at its first step in the second functional, once it is predicted to gain under 4 meV more in the first or 8 meV in the second, and that gain is counted. One that runs out of steps may have up to 50 meV left. The size correction (after Kumagai and Oba) uses a static permittivity of 10.4 to 11.2 by axis.", "VASP then ran HSE06 on one of the defect's structures and on the perfect cell, with the atoms held. Those are the states that were stable in r²SCAN or might become so, and the hybrid hasn't tested any other charge. The valence-band top is the perfect cell's highest level, moved by r²SCAN's step from its k-point to the true top, and the gap of 1.5 eV is HSE06's by our DFT code.", "An electron that might trap itself beside it wasn't sought. Only the nearest neighbours are listed, so longer bonds may be left out.", "The remaining notes are on the crystal's structure and ground state.", "r²SCAN puts Cu's and Ag's filled d levels too high, so such a compound's gap is typically 0.6 to 1.1 eV too narrow, and can close."], "caution": "The crystal's structure or ground state is in some doubt; see the notes after the results.", "values": {"host_band_gap_eV": 1.45, "stable_charges": [0], "transition_levels": []}, "structure": {"cell": {"a": 7.672, "b": 6.646, "c": 6.309}, "sites": [["Cu", "4b", 0.249, 0.1895, 0], ["Zn", "2a", 0, 0.3541, 0.485], ["Ge", "2a", 0, 0.6616, 0.9889], ["Se", "4b", 0.2479, 0.8385, 0.1195], ["S", "2a", 0, 0.3431, 0.1126], ["S", "2a", 0, 0.6768, 0.6288]], "relaxed_in": "r²SCAN", "starting_structure": "a calculated one from the Materials Project"}, "ground_state": {"method": "r²SCAN", "program": "our DFT code", "energy_above_hull_meV_per_atom": 7, "magnetic_order": "none"}, "notes_on_the_results": {"notes": ["The defect is neutral at every Fermi level, with no level found in the gap. No positive state was found to be stable in the gap. No negative state was found to be stable in the gap.", "Counting from the valence-band top, the study from r²SCAN's energies, in the same gap, has no level in the gap.", "At a charge of 0, it has 1 Ge at 2.27 Å, 2 Cu at 2.29 to 2.34 Å and 1 Zn at 2.38 Å, where Se had 1 Ge at 2.38 Å, 2 Cu at 2.41 to 2.45 Å and 1 Zn at 2.47 Å.", "The remaining notes are on the crystal's structure and ground state.", "Learned potentials relaxed some other structures of this formula and put them higher, and DFT didn't calculate them, so one may still be lower."], "on_the_method": {"known_error": "This sort of defect wasn't checked systematically, but donors' levels deeper than 0.1 eV were 0.3 eV from measured ones on average, and anion vacancies' 0.5 eV."}}, "run_times": {"this_property": ["Our DFT code, r²SCAN single point (16 atoms, 36 k-points): 24 s on 4 vCPUs (Intel Xeon Platinum 8488C).", "Our DFT code, HSE06 single point (16 atoms, 54 k-points): 2.1 min on 16 vCPUs (Intel Xeon).", "Our DFT code, r²SCAN single point with band energies (16 atoms, 64 k-points, bands at 4 k-points): 47 s on 4 vCPUs (Intel Xeon Platinum 8259CL).", "Our DFT code, r²SCAN DFPT Γ-point phonons, permittivity and Born charges with their ground state (16 atoms, 120 k-points, further k-points of its own for the field's response): 3.0 min on 16 vCPUs (AMD EPYC).", "pydefect, finite-size charge corrections, 12 runs: 2 to 3 s each on 4 vCPUs, summing to 32 s.", "Its runs, timed or not, include those on the perfect crystal, and the semilocal search for the defect's structures."]}}